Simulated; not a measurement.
{"material": "amorphous Be₀.₅Si₀.₅O₁.₀₉N₀.₂₇ on Ge", "family": "amorphous insulators on silicon, germanium and other cubic channels", "design": {"channel": "Ge", "host": "Si", "guest": "Be", "share": 0.5, "nitrogen": 0.2}, "what": "one periodic stack of amorphous Be₀.₅Si₀.₅O₁.₀₉N₀.₂₇ and Ge(001), with two interfaces", "formula": "Be35Ge88N22O88Si35", "method": "A stack is periodic, with two abrupt interfaces on Ge(001), and has no native oxide, interlayer, hydrogen or fixed charge. The insulator has just enough extra anions to take the electrons of the faces' cut bonds. The insulator was melted and quenched between the faces by the learned potential PET-MAD, with every mass set to 25 u, under restraints that keep the channel whole, its back bonds free of anions, the anions apart and the film unpolarised. Then r²SCAN relaxed it for up to about eight steps at one k-point, with the channel's inner planes held, and lined up the two sides by the potentials at their atoms. The insulator's edges are medians over 6 cells of the glass alone, which PET-MAD quenched and r²SCAN relaxed. They are from PBE0 with 1/ε∞ of exact exchange, in one snapshot of PET-MAD's zero-point and 300 K vibrations. The channel's edges are HSE06's at r²SCAN's lattice, with the valence edge raised as spin–orbit coupling raises r²SCAN's. The code is our DFT code, but for the channel's lattice and spin–orbit shift and the glass's ε∞, which are VASP's.", "check_against_measurements": {"summary": "This method failed its check, against internal photoemission from one group on 12 channels and photoemission from seven groups on silicon. Between channels, a change in the insulator's conduction edge over the channel's valence edge was 0.68 eV off (root mean square), where 0.5 was allowed and predicting no change gives 0.70. A change of insulator was 0.69 eV off for electrons, against 0.64, and 0.87 for holes, against 0.92. Without silica, both were about twice as far off as predicting no change. Against internal photoemission, the conduction edges of insulators other than silica lay 0.5 eV too low on silicon, on average, and 0.5 eV too high on germanium. Barriers for holes were 0.7 eV too high on average, and Al₂O₃'s and HfO₂'s on silicon 0.9 to 2.3 eV too high. Nine of the alloy channels weren't compared, SiGe among them. The channel's gap, which the barrier for electrons subtracts, is unchecked, as are the density, the permittivity and the bonds.", "properties": {}}, "caveats": ["The potential feels no long-range field, and it sets where the ions near the interface end up, and so the interface's dipole. Melting eight pairs again in r²SCAN moved their mean barriers by up to 0.7 eV, and the standard errors leave that out.", "A stack has a gap if r²SCAN gives it over 0.3 eV at its one k-point. The others are averaged in, and the mean is unsound if they are the majority.", "By our own rule, a cell is partly crystallised if its cations' strongest Bragg peak is over half a perfect crystal's. Glassy ones have 0.15 to 0.4 of it, and some lie between.", "The hybrid's gaps of these glasses can miss those of real films by about 2 eV either way. Silica's is 9.9 eV against a measured 8.9 (Afanas'ev and Stesmans, 2000)."], "this_stack": {"electron_barrier_ev": null, "hole_barrier_ev": null, "r2scan_gap_at_one_k_point_ev": 0.287}, "mean_of_all_stacks": {"electron_barrier_ev": null, "hole_barrier_ev": null, "percent_with_a_gap": 30.0}, "partly_crystallised": false, "strongest_bragg_peak_of_the_cations": 0.167, "mean_atom_of_the_channel_faces": {"bonds_to_insulator_anions": 1.875, "bonds_to_insulator_cations": 0.062, "bonds_along_the_face": 0.0, "share_with_under_four_bonds": 0.188}, "largest_force_left_ev_angstrom": 0.076, "quench_ps": 14.7, "structure_from_learned_potential": {"lattice_angstrom": [[11.361, 0.0, 0.0], [0.0, 11.361, 0.0], [0.0, 0.0, 31.202]], "sites_fractional": [["Ge", 0.0646, 0.0243, 0.4634], ["Ge", 0.2412, 0.2578, 0.466], ["Ge", 0.9978, 0.4558, 0.457], ["Ge", 0.2795, 0.7808, 0.4538], ["Ge", 0.4757, 0.9881, 0.4647], ["Ge", 0.7404, 0.2293, 0.4513], ["Ge", 0.5539, 0.539, 0.4646], ["Ge", 0.7307, 0.7504, 0.4598], ["Ge", 0.1367, 0.3654, 0.4064], ["Ge", 0.369, 0.1332, 0.4166], ["Ge", 0.1425, 0.8856, 0.4079], ["Ge", 0.3902, 0.627, 0.4119], ["Ge", 0.6235, 0.3793, 0.4115], ["Ge", 0.892, 0.1121, 0.4135], ["Ge", 0.6213, 0.8933, 0.4121], ["Ge", 0.8754, 0.6188, 0.4179], ["Ge", 0.9999, 0.2465, 0.3646], ["Ge", 0.2603, 0.0108, 0.3635], ["Ge", 0.0001, 0.75, 0.3689], ["Ge", 0.2549, 0.5067, 0.3657], ["Ge", 0.4973, 0.2498, 0.3674], ["Ge", 0.7554, 0.0039, 0.3657], ["Ge", 0.5059, 0.7552, 0.3651], ["Ge", 0.7529, 0.5024, 0.3661], ["Ge", 0.125, 0.125, 0.3186], ["Ge", 0.375, 0.375, 0.3186], ["Ge", 0.125, 0.625, 0.3186], ["Ge", 0.375, 0.875, 0.3186], ["Ge", 0.625, 0.125, 0.3186], ["Ge", 0.875, 0.375, 0.3186], ["Ge", 0.625, 0.625, 0.3186], ["Ge", 0.875, 0.875, 0.3186], ["Ge", 0.0, 0.0, 0.2731], ["Ge", 0.25, 0.25, 0.2731], ["Ge", 0.0, 0.5, 0.2731], ["Ge", 0.25, 0.75, 0.2731], ["Ge", 0.5, 0.0, 0.2731], ["Ge", 0.75, 0.25, 0.2731], ["Ge", 0.5, 0.5, 0.2731], ["Ge", 0.75, 0.75, 0.2731], ["Ge", 0.125, 0.375, 0.2276], ["Ge", 0.375, 0.125, 0.2276], ["Ge", 0.125, 0.875, 0.2276], ["Ge", 0.375, 0.625, 0.2276], ["Ge", 0.625, 0.375, 0.2276], ["Ge", 0.875, 0.125, 0.2276], ["Ge", 0.625, 0.875, 0.2276], ["Ge", 0.875, 0.625, 0.2276], ["Ge", 0.0, 0.25, 0.1821], ["Ge", 0.25, 0.0, 0.1821], ["Ge", 0.0, 0.75, 0.1821], ["Ge", 0.25, 0.5, 0.1821], ["Ge", 0.5, 0.25, 0.1821], ["Ge", 0.75, 0.0, 0.1821], ["Ge", 0.5, 0.75, 0.1821], ["Ge", 0.75, 0.5, 0.1821], ["Ge", 0.125, 0.125, 0.1365], ["Ge", 0.375, 0.375, 0.1365], ["Ge", 0.125, 0.625, 0.1365], ["Ge", 0.375, 0.875, 0.1365], ["Ge", 0.625, 0.125, 0.1365], ["Ge", 0.875, 0.375, 0.1365], ["Ge", 0.625, 0.625, 0.1365], ["Ge", 0.875, 0.875, 0.1365], ["Ge", 0.999, 0.008, 0.0898], ["Ge", 0.2422, 0.2565, 0.0887], ["Ge", 0.9979, 0.5018, 0.0946], ["Ge", 0.2493, 0.7528, 0.0939], ["Ge", 0.5035, 0.0008, 0.0897], ["Ge", 0.7524, 0.2471, 0.0891], ["Ge", 0.4981, 0.5056, 0.089], ["Ge", 0.7481, 0.7458, 0.0902], ["Ge", 0.1155, 0.3938, 0.0448], ["Ge", 0.3762, 0.1316, 0.0467], ["Ge", 0.1351, 0.884, 0.0498], ["Ge", 0.3597, 0.6287, 0.0463], ["Ge", 0.63, 0.3799, 0.0461], ["Ge", 0.8785, 0.1272, 0.0391], ["Ge", 0.6254, 0.8685, 0.0435], ["Ge", 0.8705, 0.6095, 0.0478], ["Ge", 0.9779, 0.2856, 0.9952], ["Ge", 0.2755, 0.9902, 0.9999], ["Ge", 0.0041, 0.7483, 0.0144], ["Ge", 0.227, 0.5305, 0.9922], ["Ge", 0.5162, 0.2444, 0.0029], ["Ge", 0.7901, 0.9539, 0.9996], ["Ge", 0.4661, 0.7708, 0.0006], ["Ge", 0.7708, 0.4683, 0.9945], ["O", 0.0404, 0.5605, 0.6744], ["O", 0.7227, 0.7713, 0.7576], ["N", 0.5826, 0.6178, 0.8796], ["Be", 0.2722, 0.5951, 0.7932], ["O", 0.4042, 0.0468, 0.667], ["Si", 0.6946, 0.5288, 0.8578], ["N", 0.7973, 0.1648, 0.7674], ["Si", 0.9217, 0.4999, 0.7646], ["O", 0.6404, 0.9843, 0.78], ["N", 0.0288, 0.4198, 0.7397], ["O", 0.377, 0.9552, 0.5826], ["Si", 0.3976, 0.0582, 0.718], ["N", 0.8649, 0.9306, 0.7395], ["Be", 0.5406, 0.4794, 0.5566], ["O", 0.9375, 0.1576, 0.6146], ["N", 0.1364, 0.7693, 0.5824], ["O", 0.2291, 0.4607, 0.7797], ["Si", 0.0525, 0.8795, 0.5633], ["O", 0.6675, 0.869, 0.8661], ["O", 0.6902, 0.829, 0.587], ["Be", 0.8772, 0.7827, 0.7667], ["Be", 0.6124, 0.0617, 0.9435], ["Si", 0.5335, 0.4461, 0.7684], ["Si", 0.9988, 0.6737, 0.7019], ["Si", 0.4143, 0.9271, 0.9177], ["O", 0.7701, 0.9496, 0.5162], ["O", 0.705, 0.1087, 0.5725], ["O", 0.4481, 0.0099, 0.8293], ["Si", 0.8605, 0.8925, 0.6841], ["Be", 0.9711, 0.2927, 0.6064], ["Si", 0.7679, 0.8874, 0.9024], ["O", 0.8975, 0.5219, 0.5336], ["O", 0.0705, 0.5328, 0.5881], ["Si", 0.2076, 0.7524, 0.75], ["Be", 0.1042, 0.6867, 0.9358], ["O", 0.5099, 0.0359, 0.9105], ["Be", 0.9483, 0.1189, 0.906], ["Si", 0.7657, 0.3002, 0.7464], ["Be", 0.5231, 0.1092, 0.8622], ["N", 0.7306, 0.5601, 0.9511], ["Be", 0.0964, 0.1409, 0.8321], ["O", 0.9587, 0.7956, 0.8082], ["Be", 0.9388, 0.4956, 0.8584], ["O", 0.3213, 0.6725, 0.7517], ["O", 0.4709, 0.5383, 0.667], ["Be", 0.0106, 0.6583, 0.798], ["O", 0.5102, 0.8634, 0.6425], ["Si", 0.5073, 0.4117, 0.6398], ["Si", 0.3891, 0.935, 0.6342], ["O", 0.2194, 0.0793, 0.8163], ["O", 0.1099, 0.8862, 0.8518], ["O", 0.19, 0.8827, 0.7715], ["O", 0.4677, 0.1645, 0.7374], ["O", 0.2885, 0.2431, 0.914], ["O", 0.8308, 0.1886, 0.9042], ["O", 0.9613, 0.9635, 0.6598], ["O", 0.2583, 0.6376, 0.6287], ["N", 0.9039, 0.9314, 0.8902], ["N", 0.1114, 0.166, 0.4877], ["Be", 0.991, 0.504, 0.6304], ["O", 0.654, 0.6983, 0.6554], ["Be", 0.6217, 0.2796, 0.8602], ["O", 0.1666, 0.4227, 0.8709], ["Si", 0.0974, 0.4078, 0.79], ["N", 0.3866, 0.8956, 0.9712], ["O", 0.1732, 0.6939, 0.4789], ["O", 0.3318, 0.5855, 0.8399], ["O", 0.7256, 0.9135, 0.6679], ["O", 0.3856, 0.456, 0.896], ["Si", 0.6675, 0.0534, 0.527], ["O", 0.6204, 0.3403, 0.7507], ["O", 0.9102, 0.8779, 0.5689], ["Si", 0.6448, 0.8351, 0.6339], ["O", 0.0312, 0.3193, 0.5572], ["Be", 0.7279, 0.9078, 0.7542], ["Si", 0.9835, 0.9221, 0.9383], ["Si", 0.4256, 0.8865, 0.5391], ["N", 0.6534, 0.1562, 0.4874], ["O", 0.1832, 0.291, 0.7098], ["O", 0.9762, 0.0403, 0.81], ["O", 0.7649, 0.7576, 0.9229], ["N", 0.9141, 0.8563, 0.9823], ["Si", 0.7674, 0.5649, 0.5245], ["Be", 0.4809, 0.2848, 0.7166], ["Si", 0.1776, 0.6259, 0.5843], ["O", 0.5821, 0.6945, 0.4599], ["O", 0.2406, 0.4816, 0.6921], ["O", 0.1175, 0.7507, 0.7097], ["Be", 0.4582, 0.5309, 0.8557], ["O", 0.5261, 0.4559, 0.8196], ["O", 0.6119, 0.1396, 0.9816], ["Si", 0.1022, 0.4165, 0.6908], ["N", 0.932, 0.6456, 0.75], ["O", 0.1265, 0.6664, 0.9882], ["Be", 0.7563, 0.4253, 0.6749], ["Be", 0.3961, 0.6298, 0.537], ["O", 0.4689, 0.3053, 0.6688], ["O", 0.0288, 0.935, 0.5113], ["N", 0.0776, 0.1692, 0.8849], ["O", 0.8311, 0.5795, 0.8736], ["N", 0.9992, 0.5142, 0.8131], ["Si", 0.7851, 0.6337, 0.6619], ["O", 0.2966, 0.9598, 0.889], ["O", 0.5581, 0.5872, 0.7487], ["O", 0.0364, 0.3694, 0.646], ["Si", 0.8362, 0.6347, 0.9239], ["Be", 0.2116, 0.0152, 0.7739], ["Be", 0.2207, 0.7777, 0.6259], ["Si", 0.8295, 0.3287, 0.9062], ["Si", 0.5637, 0.7648, 0.8629], ["O", 0.216, 0.0676, 0.9566], ["O", 0.9723, 0.6432, 0.9321], ["Si", 0.1651, 0.1794, 0.9288], ["N", 0.8579, 0.3585, 0.9641], ["O", 0.6355, 0.1567, 0.8378], ["O", 0.9083, 0.1326, 0.5333], ["Be", 0.8215, 0.1752, 0.5797], ["O", 0.9489, 0.381, 0.8829], ["O", 0.0951, 0.4835, 0.5017], ["O", 0.4944, 0.2505, 0.8796], ["O", 0.107, 0.8465, 0.9327], ["Be", 0.8971, 0.989, 0.5306], ["N", 0.8433, 0.5234, 0.6317], ["Be", 0.1835, 0.584, 0.5036], ["Si", 0.1427, 0.1556, 0.7071], ["O", 0.8284, 0.3191, 0.591], ["O", 0.9834, 0.0594, 0.9513], ["O", 0.9265, 0.323, 0.4809], ["Be", 0.2885, 0.422, 0.735], ["O", 0.6545, 0.4043, 0.6381], ["O", 0.7056, 0.5982, 0.8105], ["Be", 0.1077, 0.8225, 0.8102], ["N", 0.6766, 0.5104, 0.5626], ["Si", 0.9157, 0.069, 0.7629], ["Be", 0.3117, 0.0201, 0.8436], ["Si", 0.0284, 0.0576, 0.6294], ["Si", 0.7544, 0.4383, 0.5993], ["O", 0.7133, 0.5175, 0.4789], ["N", 0.3521, 0.8923, 0.4882], ["O", 0.0275, 0.1205, 0.7347], ["O", 0.463, 0.4288, 0.5919], ["O", 0.461, 0.3332, 0.9605], ["Be", 0.0734, 0.3158, 0.8675], ["O", 0.2083, 0.6293, 0.9103], ["O", 0.279, 0.8651, 0.653], ["O", 0.7691, 0.7149, 0.5171], ["Be", 0.0186, 0.4638, 0.5459], ["N", 0.5357, 0.9787, 0.52], ["O", 0.0825, 0.2829, 0.8143], ["O", 0.1477, 0.6882, 0.7945], ["Be", 0.9746, 0.9196, 0.8425], ["O", 0.1044, 0.27, 0.9629], ["O", 0.0953, 0.996, 0.5898], ["N", 0.5334, 0.7799, 0.808], ["O", 0.4369, 0.7492, 0.5503], ["O", 0.4608, 0.8103, 0.894], ["Be", 0.606, 0.6182, 0.935], ["O", 0.717, 0.9697, 0.9441], ["O", 0.8012, 0.3184, 0.6978], ["O", 0.8114, 0.4151, 0.7743], ["Be", 0.6904, 0.1116, 0.7968], ["Be", 0.1755, 0.8914, 0.8924], ["O", 0.4771, 0.531, 0.5154], ["O", 0.2645, 0.5852, 0.545], ["Si", 0.5093, 0.9281, 0.7915], ["Si", 0.9971, 0.2355, 0.5161], ["O", 0.4298, 0.9404, 0.7478], ["O", 0.1309, 0.1169, 0.6583], ["N", 0.7087, 0.3859, 0.8764], ["Be", 0.5844, 0.5946, 0.6909], ["O", 0.7205, 0.5469, 0.6984], ["N", 0.886, 0.7422, 0.6748], ["Si", 0.6277, 0.6846, 0.7807], ["Si", 0.4067, 0.3177, 0.9127], ["O", 0.2508, 0.0757, 0.7299], ["Be", 0.3239, 0.5598, 0.6636], ["Be", 0.7809, 0.8352, 0.5506], ["O", 0.4193, 0.397, 0.7435], ["Si", 0.2557, 0.5256, 0.8806], ["O", 0.5194, 0.673, 0.964]]}, "structure_after_r2scan": {"lattice_angstrom": [[11.361, 0.0, 0.0], [0.0, 11.361, 0.0], [0.0, 0.0, 31.202]], "sites_fractional": [["Ge", 0.0603, 0.0185, 0.4615], ["Ge", 0.2415, 0.2547, 0.47], ["Ge", 0.99, 0.447, 0.4544], ["Ge", 0.2698, 0.7728, 0.4521], ["Ge", 0.4683, 0.9794, 0.4609], ["Ge", 0.7408, 0.2233, 0.451], ["Ge", 0.5556, 0.5204, 0.4623], ["Ge", 0.7241, 0.737, 0.4559], ["Ge", 0.1376, 0.3598, 0.4078], ["Ge", 0.3619, 0.1305, 0.4179], ["Ge", 0.136, 0.8824, 0.4048], ["Ge", 0.3804, 0.6285, 0.4073], ["Ge", 0.6223, 0.3688, 0.4075], ["Ge", 0.8906, 0.1095, 0.4105], ["Ge", 0.6191, 0.8876, 0.4119], ["Ge", 0.8728, 0.6133, 0.4171], ["Ge", 0.0017, 0.2465, 0.3642], ["Ge", 0.2597, 0.0096, 0.363], ["Ge", 0.9963, 0.7445, 0.3677], ["Ge", 0.2501, 0.5008, 0.3645], ["Ge", 0.4907, 0.2422, 0.3663], ["Ge", 0.7519, 0.0001, 0.365], ["Ge", 0.5053, 0.7541, 0.364], ["Ge", 0.7506, 0.5002, 0.3652], ["Ge", 0.125, 0.125, 0.3186], ["Ge", 0.375, 0.375, 0.3186], ["Ge", 0.125, 0.625, 0.3186], ["Ge", 0.375, 0.875, 0.3186], ["Ge", 0.625, 0.125, 0.3186], ["Ge", 0.875, 0.375, 0.3186], ["Ge", 0.625, 0.625, 0.3186], ["Ge", 0.875, 0.875, 0.3186], ["Ge", 0.0, 0.0, 0.2731], ["Ge", 0.25, 0.25, 0.2731], ["Ge", 0.0, 0.5, 0.2731], ["Ge", 0.25, 0.75, 0.2731], ["Ge", 0.5, 0.0, 0.2731], ["Ge", 0.75, 0.25, 0.2731], ["Ge", 0.5, 0.5, 0.2731], ["Ge", 0.75, 0.75, 0.2731], ["Ge", 0.125, 0.375, 0.2276], ["Ge", 0.375, 0.125, 0.2276], ["Ge", 0.125, 0.875, 0.2276], ["Ge", 0.375, 0.625, 0.2276], ["Ge", 0.625, 0.375, 0.2276], ["Ge", 0.875, 0.125, 0.2276], ["Ge", 0.625, 0.875, 0.2276], ["Ge", 0.875, 0.625, 0.2276], ["Ge", 0.0, 0.25, 0.1821], ["Ge", 0.25, 0.0, 0.1821], ["Ge", 0.0, 0.75, 0.1821], ["Ge", 0.25, 0.5, 0.1821], ["Ge", 0.5, 0.25, 0.1821], ["Ge", 0.75, 0.0, 0.1821], ["Ge", 0.5, 0.75, 0.1821], ["Ge", 0.75, 0.5, 0.1821], ["Ge", 0.125, 0.125, 0.1365], ["Ge", 0.375, 0.375, 0.1365], ["Ge", 0.125, 0.625, 0.1365], ["Ge", 0.375, 0.875, 0.1365], ["Ge", 0.625, 0.125, 0.1365], ["Ge", 0.875, 0.375, 0.1365], ["Ge", 0.625, 0.625, 0.1365], ["Ge", 0.875, 0.875, 0.1365], ["Ge", 0.998, 0.0079, 0.0902], ["Ge", 0.2437, 0.2551, 0.0887], ["Ge", 0.9949, 0.5075, 0.0937], ["Ge", 0.2448, 0.7543, 0.0936], ["Ge", 0.5018, 0.002, 0.0895], ["Ge", 0.752, 0.2461, 0.0894], ["Ge", 0.4993, 0.502, 0.0893], ["Ge", 0.7448, 0.7465, 0.0902], ["Ge", 0.102, 0.3793, 0.0448], ["Ge", 0.3723, 0.1281, 0.0445], ["Ge", 0.1312, 0.8849, 0.0484], ["Ge", 0.37, 0.6363, 0.0466], ["Ge", 0.6284, 0.3743, 0.045], ["Ge", 0.8732, 0.1215, 0.039], ["Ge", 0.622, 0.8695, 0.0426], ["Ge", 0.8605, 0.6073, 0.046], ["Ge", 0.9687, 0.2726, 0.9938], ["Ge", 0.2733, 0.9845, 0.9982], ["Ge", 0.9887, 0.7551, 0.0168], ["Ge", 0.2032, 0.5475, 0.009], ["Ge", 0.516, 0.2381, 0.0018], ["Ge", 0.7821, 0.9538, 0.9979], ["Ge", 0.4702, 0.7709, 0.9977], ["Ge", 0.7654, 0.4587, 0.9927], ["O", 0.0323, 0.5455, 0.6719], ["O", 0.7124, 0.7561, 0.7552], ["N", 0.5758, 0.6081, 0.8775], ["Be", 0.2629, 0.5941, 0.7965], ["O", 0.3974, 0.0311, 0.6641], ["Si", 0.6893, 0.5205, 0.8566], ["N", 0.7881, 0.1502, 0.7642], ["Si", 0.9184, 0.4861, 0.7624], ["O", 0.6334, 0.9709, 0.778], ["N", 0.0302, 0.4101, 0.7385], ["O", 0.37, 0.9412, 0.5796], ["Si", 0.3865, 0.0459, 0.7152], ["N", 0.8531, 0.9142, 0.735], ["Be", 0.5321, 0.4697, 0.5534], ["O", 0.9278, 0.1435, 0.6111], ["N", 0.1278, 0.7558, 0.578], ["O", 0.2276, 0.4621, 0.7801], ["Si", 0.0421, 0.8649, 0.5592], ["O", 0.6582, 0.8551, 0.8649], ["O", 0.676, 0.8203, 0.5822], ["Be", 0.8663, 0.7659, 0.7639], ["Be", 0.6015, 0.0496, 0.9415], ["Si", 0.5257, 0.4334, 0.7671], ["Si", 0.9903, 0.6591, 0.699], ["Si", 0.4048, 0.917, 0.915], ["O", 0.761, 0.9378, 0.5117], ["O", 0.6967, 0.0956, 0.569], ["O", 0.4408, 0.9987, 0.8267], ["Si", 0.8477, 0.8756, 0.6807], ["Be", 0.9622, 0.2792, 0.604], ["Si", 0.7564, 0.8711, 0.9021], ["O", 0.8905, 0.513, 0.5318], ["O", 0.0628, 0.5193, 0.5858], ["Si", 0.198, 0.7422, 0.7485], ["Be", 0.0968, 0.6784, 0.9374], ["O", 0.501, 0.0253, 0.9077], ["Be", 0.9544, 0.1229, 0.9031], ["Si", 0.7571, 0.287, 0.7454], ["Be", 0.5172, 0.0988, 0.8602], ["N", 0.724, 0.543, 0.9476], ["Be", 0.1225, 0.1566, 0.8338], ["O", 0.9477, 0.7789, 0.8053], ["Be", 0.9331, 0.4925, 0.8566], ["O", 0.3121, 0.6607, 0.7506], ["O", 0.4607, 0.5284, 0.664], ["Be", 0.0012, 0.6477, 0.7953], ["O", 0.4983, 0.8435, 0.6391], ["Si", 0.4945, 0.4027, 0.6359], ["Si", 0.3802, 0.9201, 0.6313], ["O", 0.2148, 0.0714, 0.8133], ["O", 0.0983, 0.8772, 0.8493], ["O", 0.1787, 0.8731, 0.7692], ["O", 0.4473, 0.16, 0.7329], ["O", 0.2904, 0.2414, 0.918], ["O", 0.8346, 0.1838, 0.8996], ["O", 0.9456, 0.945, 0.6542], ["O", 0.2499, 0.6254, 0.6249], ["N", 0.8929, 0.9017, 0.8886], ["N", 0.1058, 0.1579, 0.4862], ["Be", 0.9821, 0.4892, 0.6286], ["O", 0.6464, 0.6827, 0.6502], ["Be", 0.6187, 0.2674, 0.8583], ["O", 0.1631, 0.4216, 0.8713], ["Si", 0.0974, 0.404, 0.7888], ["N", 0.3808, 0.8881, 0.9686], ["O", 0.1634, 0.6802, 0.4741], ["O", 0.3214, 0.5874, 0.8432], ["O", 0.7138, 0.8969, 0.6637], ["O", 0.3842, 0.4484, 0.8955], ["Si", 0.6593, 0.042, 0.5234], ["O", 0.6166, 0.3304, 0.7537], ["O", 0.8998, 0.8619, 0.5638], ["Si", 0.6338, 0.8192, 0.6298], ["O", 0.0206, 0.308, 0.5546], ["Be", 0.7185, 0.8928, 0.7516], ["Si", 0.974, 0.9097, 0.9352], ["Si", 0.4189, 0.8753, 0.5357], ["N", 0.6483, 0.1449, 0.4833], ["O", 0.1668, 0.2707, 0.7032], ["O", 0.9426, 0.0112, 0.8082], ["O", 0.7474, 0.743, 0.9246], ["N", 0.904, 0.8539, 0.9807], ["Si", 0.7603, 0.5533, 0.5227], ["Be", 0.4417, 0.2772, 0.7103], ["Si", 0.1687, 0.6127, 0.5809], ["O", 0.5788, 0.6735, 0.4533], ["O", 0.2336, 0.4702, 0.6898], ["O", 0.1093, 0.7359, 0.7079], ["Be", 0.4512, 0.5246, 0.8548], ["O", 0.5058, 0.4497, 0.8173], ["O", 0.6052, 0.13, 0.9789], ["Si", 0.0966, 0.3985, 0.6885], ["N", 0.9237, 0.631, 0.7469], ["O", 0.1118, 0.6662, 0.9909], ["Be", 0.7436, 0.4104, 0.673], ["Be", 0.3885, 0.6165, 0.5334], ["O", 0.4444, 0.297, 0.6629], ["O", 0.0215, 0.922, 0.5071], ["N", 0.0845, 0.1728, 0.8842], ["O", 0.8242, 0.5759, 0.8716], ["N", 0.9943, 0.5051, 0.811], ["Si", 0.7752, 0.6179, 0.6589], ["O", 0.2873, 0.9486, 0.8859], ["O", 0.5492, 0.5753, 0.7462], ["O", 0.027, 0.356, 0.6431], ["Si", 0.829, 0.6251, 0.9231], ["Be", 0.1924, 0.0076, 0.7708], ["Be", 0.2101, 0.7658, 0.622], ["Si", 0.8254, 0.3232, 0.9042], ["Si", 0.5538, 0.7534, 0.8608], ["O", 0.2126, 0.0576, 0.9541], ["O", 0.9653, 0.6346, 0.9312], ["Si", 0.1666, 0.1756, 0.9295], ["N", 0.8518, 0.3473, 0.9623], ["O", 0.6301, 0.1437, 0.8363], ["O", 0.8998, 0.1199, 0.5291], ["Be", 0.8112, 0.1631, 0.5774], ["O", 0.9453, 0.3799, 0.8821], ["O", 0.0856, 0.4733, 0.4995], ["O", 0.4901, 0.2418, 0.8779], ["O", 0.0994, 0.8338, 0.9305], ["Be", 0.888, 0.9761, 0.5265], ["N", 0.8336, 0.5067, 0.6294], ["Be", 0.175, 0.5725, 0.5003], ["Si", 0.1297, 0.136, 0.7039], ["O", 0.8171, 0.3047, 0.5879], ["O", 0.9813, 0.0488, 0.9444], ["O", 0.9181, 0.3123, 0.4779], ["Be", 0.2907, 0.4522, 0.7352], ["O", 0.6414, 0.3896, 0.6353], ["O", 0.6961, 0.5816, 0.8079], ["Be", 0.0937, 0.8138, 0.8079], ["N", 0.6686, 0.4973, 0.56], ["Si", 0.9015, 0.0491, 0.7609], ["Be", 0.3053, 0.0066, 0.8404], ["Si", 0.0152, 0.0401, 0.6257], ["Si", 0.7437, 0.4237, 0.5971], ["O", 0.7104, 0.4996, 0.4773], ["N", 0.3444, 0.8829, 0.485], ["O", 0.024, 0.096, 0.736], ["O", 0.4515, 0.4244, 0.5882], ["O", 0.4715, 0.3315, 0.9587], ["Be", 0.0709, 0.3188, 0.8687], ["O", 0.2085, 0.6096, 0.9198], ["O", 0.2673, 0.853, 0.6493], ["O", 0.7572, 0.7023, 0.5137], ["Be", 0.0095, 0.4525, 0.5438], ["N", 0.527, 0.969, 0.5163], ["O", 0.0896, 0.2803, 0.8138], ["O", 0.1392, 0.6801, 0.7935], ["Be", 0.9574, 0.9035, 0.8405], ["O", 0.1009, 0.2603, 0.9642], ["O", 0.0827, 0.9819, 0.5856], ["N", 0.5239, 0.7677, 0.8058], ["O", 0.4294, 0.7368, 0.5453], ["O", 0.4501, 0.7995, 0.8915], ["Be", 0.604, 0.6137, 0.9332], ["O", 0.7073, 0.9605, 0.9419], ["O", 0.789, 0.3054, 0.6962], ["O", 0.8123, 0.3987, 0.7726], ["Be", 0.6856, 0.0976, 0.7953], ["Be", 0.1649, 0.8818, 0.8898], ["O", 0.4707, 0.5185, 0.5114], ["O", 0.256, 0.5735, 0.5411], ["Si", 0.5022, 0.9161, 0.7891], ["Si", 0.989, 0.2239, 0.5136], ["O", 0.4244, 0.9302, 0.7451], ["O", 0.1173, 0.0929, 0.6557], ["N", 0.7052, 0.3765, 0.873], ["Be", 0.5735, 0.5798, 0.6896], ["O", 0.7083, 0.5326, 0.6954], ["N", 0.8769, 0.7258, 0.6714], ["Si", 0.618, 0.6706, 0.7789], ["Si", 0.4098, 0.3119, 0.9126], ["O", 0.2402, 0.0592, 0.7264], ["Be", 0.3144, 0.5475, 0.6596], ["Be", 0.7687, 0.8236, 0.5466], ["O", 0.412, 0.3931, 0.7393], ["Si", 0.2538, 0.5196, 0.8841], ["O", 0.5146, 0.6654, 0.9623]]}, "definitions": "The barrier for holes is the channel's valence edge less the insulator's, and that for electrons is the insulator's conduction edge less the channel's. By our own rule, the glass's valence edge passes over one filled level for every 20 anions, which in oxides usually puts it 0.2 to 0.7 eV under the highest, and with nitrogen can put it further. Its conduction edge passes over up to as many empty levels that are spread over fewer than ten atoms.", "notes_on_the_results": {"why_null": "Most of this design's stacks have no gap, so charge can cross their interfaces and pin the line-up. The mean barriers are left null, as are those of each stack with no gap."}, "run_times": ["r²SCAN and HSE06 on the channel's crystal in our DFT code (8 atoms): 44 s on 16 vCPUs (Intel Xeon).", "melt, quench and vibrations of the glass with PET-MAD, 6 runs (132 atoms): 3,693 to 4,147 s each on 4 vCPUs (AMD EPYC).", "r²SCAN relaxation of the glass in our DFT code, 6 runs (132 atoms): 195 to 330 s each on 16 vCPUs (AMD EPYC, Intel Xeon).", "levels of the glass in our DFT code, once with HSE06 and twice with dielectric-dependent PBE0, 6 runs (132 atoms): 140 to 276 s each on 16 vCPUs (AMD EPYC, Intel Xeon).", "melt and quench of the insulator on the channel with PET-MAD, 10 runs (268 atoms): 1,279 to 1,551 s each on 16 vCPUs (AMD EPYC).", "r²SCAN relaxation of the stack in our DFT code, 10 runs (268 atoms): 266 to 785 s each on 16 vCPUs (AMD EPYC, Intel Xeon)."]}